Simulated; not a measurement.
{"material": "amorphous Y₅₁Si₃₂Zr₁₇ oxide", "family": "amorphous high-κ oxides", "design": {"base": "Y", "second": "Si", "second_percent": 32, "third": "Zr", "third_percent": 17, "fourth": null, "fourth_percent": 0, "nitrogen": 0}, "nominal_atomic_percent": {"O": 63.57, "Si": 11.66, "Y": 18.58, "Zr": 6.19}, "method": "One cell of this glass, which learned potentials quenched from the melt and DFT then relaxed. One cell's values scatter about the glass's. Springs kept the hot anions from pairing. So fast a quench leaves more disorder than a real glass has, and the composition may really crystallise or unmix. VASP then calculated the cells in r²SCAN+rVV10 at one k-point, without spin. A cell counts as relaxed if no force is over 0.15 eV/Å. A learned potential proposes how the ions follow a strain or a field, and directions in which it slides are pinned. That can leave one cell's modulus a fifth too high. The moduli are Voigt's averages, an upper bound. Neighbours are counted within 1.32 times the cation's usual distance to its three nearest anions, and their means are over the cations. The mean bond length averages each kind of bond's median. The formation energy is from the elements' crystals and molecules, whose runs had their own cutoff and k-meshes, with no correction. The electrons' responses are plain r²SCAN's. The spectrum is of independent electrons on a finer mesh, with the empty bands raised by HSE06's shift. Tauc's line is fitted where α is 30,000 to 200,000 per cm, and no gap is given where it ends well below the cells' lowest transitions. The index is at 633 nm, from ε∞ in a finite field, with that spectrum's dispersion.", "check_against_measurements": {"summary": "Against measurements on dense films and bulk glasses of oxides and oxynitrides, this method's mean error, and its root-mean-square error in a change, were: density 1% low and 5% (45 cases); Young's modulus 18% low and 21% (29 cases); index 1% high and 3% (34 cases); dielectric constant κ 3% low and 37% (76 cases); Tauc gap 13% low and 23% (31 cases, and 1 with no value). Over amorphous materials of all sorts, they were 1% high and 2% for 50 bond lengths, and 1% high and 13% for 53 coordination numbers. No formation energy or thermal conductivity was compared.", "properties": {"density": {"bar": "met", "least_change_taken_as_resolved": "12%"}, "Young's modulus": {"bar": "missed, with an error in a change of 21% (23% among films), against a bar of 11% and 64% for predicting no change", "least_change_taken_as_resolved": "26%"}, "refractive index": {"bar": "missed, with an error in a change of 4.1% among films, against a bar of 3.5% and 19% for predicting no change", "least_change_taken_as_resolved": "7%"}, "dielectric constant κ": {"bar": "missed, with an error in a change of 37% (45% among films), against a bar of 15% and 90% for predicting no change", "least_change_taken_as_resolved": "57%"}, "Tauc gap": {"bar": "missed, with an error in a change of 23%, against a bar of 9% and 39% for predicting no change", "least_change_taken_as_resolved": "26%"}, "mean bond length": {"bar": "missed, with an error in a change of 2.7% among films, against a bar of 2% and 22% for predicting no change", "least_change_taken_as_resolved": "4%"}, "mean coordination number": {"bar": "missed, with an error in a change of 13% (15% among films), against a bar of 10% and 69% for predicting no change", "least_change_taken_as_resolved": "17%"}}}, "atoms_in_the_cell": {"O": 63, "Si": 12, "Y": 18, "Zr": 6}, "density_g_per_cm3": 4.355, "youngs_modulus_gpa": 103.362, "mean_coordination": 5.639, "mean_bond_length_angstrom": 2.124, "formation_energy_ev_per_atom": -3.54, "static_dielectric_constant": 12.711, "refractive_index": 1.859, "tauc_gap_ev": 5.61, "bulk_modulus_gpa": 92.48, "shear_modulus_gpa": 39.339, "electronic_dielectric_constant": 3.374, "hse06_gap_between_levels_at_gamma_ev": 5.344, "failures": [], "structure_from_the_learned_potential": {"cubic_cell_side_angstrom": 11.031, "positions_angstrom": {"O": [[0.306, 10.45, 9.459], [2.158, 8.583, 1.78], [5.537, 4.156, 0.197], [1.104, 1.794, 7.606], [5.596, 3.606, 5.221], [0.424, 9.087, 6.502], [9.958, 4.485, 5.564], [9.826, 10.918, 0.895], [2.167, 6.516, 4.775], [7.729, 8.139, 0.524], [7.319, 0.893, 0.794], [6.572, 6.499, 9.347], [8.593, 10.5, 3.616], [3.515, 0.741, 5.51], [4.493, 5.475, 3.773], [3.465, 5.549, 10.496], [9.059, 1.853, 4.582], [0.411, 3.854, 0.418], [2.566, 10.73, 8.098], [6.626, 1.223, 6.999], [10.956, 5.947, 7.651], [0.447, 0.38, 5.022], [4.607, 1.248, 1.015], [8.27, 8.311, 8.331], [9.214, 0.967, 7.177], [9.412, 7.147, 5.337], [5.085, 6.905, 6.167], [3.522, 2.607, 3.255], [6.233, 4.095, 8.172], [1.786, 3.596, 5.97], [8.266, 5.594, 7.464], [6.313, 4.284, 2.629], [8.241, 10.506, 9.737], [8.973, 7.781, 2.752], [2.723, 4.674, 1.761], [0.092, 5.121, 2.654], [2.616, 9.606, 4.179], [8.126, 4.309, 9.818], [4.537, 7.274, 1.762], [2.044, 3.927, 8.743], [3.369, 6.957, 8.144], [4.961, 9.786, 2.361], [5.631, 10.205, 10.726], [0.18, 9.731, 2.781], [1.824, 7.482, 10.265], [5.607, 8.756, 7.873], [1.854, 1.467, 10.25], [9.84, 3.525, 7.872], [3.276, 8.724, 6.37], [6.308, 8.437, 4.367], [8.485, 9.66, 6.059], [8.51, 5.646, 1.429], [9.202, 1.865, 10.258], [4.52, 7.958, 10.209], [2.224, 0.186, 2.174], [0.772, 2.594, 2.729], [5.931, 1.801, 9.801], [6.076, 0.823, 4.503], [7.117, 5.7, 4.679], [10.387, 7.355, 0.53], [9.398, 3.0, 2.025], [3.782, 2.592, 7.525], [2.515, 10.072, 10.685]], "Si": [[3.294, 6.992, 9.78], [9.79, 5.013, 7.106], [7.293, 5.208, 8.76], [2.206, 3.001, 7.415], [8.894, 7.198, 1.206], [10.851, 3.669, 1.961], [1.788, 9.801, 2.826], [4.411, 7.917, 7.209], [8.697, 0.467, 10.935], [1.879, 11.013, 9.51], [5.797, 0.779, 0.024], [5.94, 4.746, 4.161]], "Y": [[4.488, 3.707, 9.383], [9.128, 5.663, 3.849], [7.822, 2.281, 8.484], [10.21, 0.854, 2.982], [4.236, 0.567, 3.373], [4.167, 7.721, 4.217], [1.427, 7.109, 6.666], [1.231, 5.936, 0.684], [2.375, 4.435, 4.024], [0.402, 9.295, 0.343], [0.172, 2.773, 9.495], [10.046, 9.014, 4.611], [2.568, 2.251, 1.355], [7.621, 3.706, 0.833], [9.656, 9.951, 7.95], [10.641, 2.316, 5.999], [7.333, 7.571, 6.189], [7.122, 9.242, 2.628]], "Zr": [[4.64, 5.299, 1.563], [5.077, 1.923, 6.054], [6.813, 8.548, 9.587], [2.017, 10.553, 6.137], [4.011, 9.13, 0.748], [7.894, 0.48, 5.419]]}}, "structure_relaxed_by_dft": {"cubic_cell_side_angstrom": 11.002, "positions_angstrom": {"O": [[0.315, 10.486, 9.436], [2.163, 8.554, 1.771], [5.511, 4.118, 0.204], [1.107, 1.776, 7.578], [5.581, 3.601, 5.234], [0.425, 9.068, 6.498], [9.933, 4.479, 5.549], [9.803, 10.871, 0.899], [2.143, 6.516, 4.728], [7.699, 8.118, 0.518], [7.292, 0.855, 0.812], [6.542, 6.485, 9.327], [8.578, 10.475, 3.61], [3.495, 0.746, 5.492], [4.481, 5.465, 3.759], [3.448, 5.542, 10.474], [9.034, 1.856, 4.564], [0.427, 3.815, 0.424], [2.604, 10.706, 8.078], [6.611, 1.197, 6.994], [10.922, 5.942, 7.651], [0.437, 0.369, 4.996], [4.582, 1.243, 1.012], [8.262, 8.275, 8.316], [9.2, 0.961, 7.157], [9.407, 7.118, 5.339], [5.069, 6.875, 6.136], [3.534, 2.623, 3.246], [6.21, 4.075, 8.157], [1.771, 3.608, 5.959], [8.239, 5.578, 7.447], [6.309, 4.267, 2.635], [8.212, 10.472, 9.712], [8.944, 7.758, 2.744], [2.71, 4.668, 1.756], [0.076, 5.133, 2.633], [2.607, 9.588, 4.167], [8.112, 4.297, 9.801], [4.555, 7.259, 1.74], [2.016, 3.926, 8.728], [3.359, 6.916, 8.103], [4.945, 9.768, 2.358], [5.613, 10.169, 10.697], [0.168, 9.67, 2.769], [1.801, 7.476, 10.212], [5.6, 8.738, 7.831], [1.912, 1.492, 10.212], [9.816, 3.51, 7.853], [3.262, 8.702, 6.346], [6.304, 8.43, 4.348], [8.461, 9.623, 6.048], [8.483, 5.62, 1.42], [9.165, 1.86, 10.251], [4.496, 7.949, 10.152], [2.174, 0.205, 2.17], [0.783, 2.625, 2.776], [5.93, 1.79, 9.779], [6.058, 0.825, 4.489], [7.101, 5.691, 4.679], [10.354, 7.335, 0.508], [9.377, 2.979, 2.024], [3.769, 2.595, 7.509], [2.511, 10.05, 10.664]], "Si": [[3.274, 6.973, 9.736], [9.763, 5.003, 7.095], [7.269, 5.192, 8.745], [2.195, 3.004, 7.399], [8.866, 7.174, 1.198], [10.824, 3.664, 1.966], [1.775, 9.773, 2.814], [4.399, 7.892, 7.18], [8.67, 0.452, 10.916], [1.907, 0.001, 9.484], [5.775, 0.77, 0.027], [5.923, 4.733, 4.163]], "Y": [[4.454, 3.696, 9.365], [9.1, 5.644, 3.836], [7.801, 2.268, 8.467], [10.204, 0.85, 2.979], [4.22, 0.576, 3.364], [4.162, 7.715, 4.191], [1.408, 7.076, 6.635], [1.226, 5.926, 0.676], [2.356, 4.422, 4.008], [0.406, 9.269, 0.326], [0.162, 2.735, 9.476], [10.026, 8.983, 4.602], [2.559, 2.267, 1.347], [7.599, 3.678, 0.838], [9.641, 9.912, 7.926], [10.615, 2.315, 5.972], [7.317, 7.549, 6.177], [7.105, 9.241, 2.605]], "Zr": [[4.632, 5.279, 1.566], [5.065, 1.906, 6.051], [6.795, 8.534, 9.558], [2.013, 10.525, 6.126], [4.009, 9.093, 0.74], [7.874, 0.475, 5.405]]}}, "run_times": ["melt and quench on the learned potential PET-MAD-S 1.6 (with VASP's single points, to correct its pressure), 6 runs (96 to 99 atoms): 7,235 to 7,735 s each on 4 vCPUs (AMD EPYC).", "r²SCAN+rVV10 relaxation in VASP, 6 runs (96 to 99 atoms): 354 to 882 s each on 16 vCPUs (AMD EPYC).", "r²SCAN response to a field in VASP, 4 runs (96 to 99 atoms): 2,449 to 5,791 s each on 16 vCPUs (AMD EPYC, Intel Xeon).", "r²SCAN+rVV10 force constants in VASP, 4 runs (96 to 99 atoms): 599 to 999 s each on 16 vCPUs (AMD EPYC).", "r²SCAN+rVV10 elastic constants in VASP, 6 runs (96 to 99 atoms): 844 to 7,795 s each on 16 vCPUs (AMD EPYC, Intel Xeon).", "HSE06 levels in VASP, 4 runs (96 to 99 atoms): 170 to 378 s each on 16 vCPUs (AMD EPYC, Intel Xeon).", "r²SCAN optical spectrum in VASP, 4 runs (96 to 99 atoms): 897 to 1,005 s each on 16 vCPUs (AMD EPYC)."]}